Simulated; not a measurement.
{"formula": "CsLiEu2O4", "space_group": "Cmcm", "property": "magnetic ground state among collinear orders", "method": {"name": "r²SCAN", "program": "dft", "known_error": "On compounds whose moments are Eu's in our tests, it told rightly whether a magnet has a net moment or is an antiferromagnet in 40 of 65, gave a net moment to 25 of the 51 antiferromagnets, and gave moments to all 6 that have no magnetic order. Its competing phases and elements may have used any of our builds. Put on one zero, their energies agreed within 0.13 meV per atom in nine of ten, but about one magnetic run in fifty ended in another state."}, "notes": ["The moments are spins alone, and a site's is that within a sphere whose radius is about 0.4 of its atom's shortest bond.", "A label such as O1 counts that element's sites, in the structure's order.", "The polarisation is averaged over about 0.1 eV.", "r²SCAN can make the volume of a compound of divalent Eu 5% too small. It also binds trivalent Eu too weakly, by about 0.6 eV for each Eu atom beyond its usual error, in our test against measurement.", "r²SCAN can choose the wrong magnetic order in a metal."], "caution": "Some of these results are doubtful; see the notes after them.", "values": {"magnetic_order": "ferromagnetic", "kind_of_order_is_decided_in_this_method": true, "net_moment_μB_per_formula_unit": 12.0, "magnetisation_T": 1.09, "site_moments_μB": {"Eu": 5.98, "O1": -0.11, "O2": -0.08, "O3": -0.11}, "spin_polarisation_at_fermi_level_percent": 100, "whole_band_gap_of_the_insulating_spin_eV": 4.44, "list_of_orders": [{"order": "parallel spins", "energy_meV_per_magnetic_atom": 0}, {"order": "spins opposed in none of the Eu–Eu pairs at 3.51 Å, none at 3.59 Å, all at 4.57 Å and none at 5.01 Å", "energy_meV_per_magnetic_atom": 4.1}, {"order": "spins opposed in all of the Eu–Eu pairs at 3.51 Å, none at 3.59 Å, none at 4.57 Å and all at 5.01 Å", "energy_meV_per_magnetic_atom": 5.9}, {"order": "spins opposed in half of the Eu–Eu pairs at 3.51 Å, 1/4 at 3.59 Å, half at 4.57 Å and half at 5.01 Å", "energy_meV_per_magnetic_atom": 7.7}, {"order": "spins opposed in all of the Eu–Eu pairs at 3.51 Å, none at 3.59 Å, all at 4.57 Å and all at 5.01 Å", "energy_meV_per_magnetic_atom": 8.9}]}, "structure": {"cell": {"a": 3.582, "b": 12.13, "c": 11.806}, "sites": [["Cs", "4c", 0, 0.1002, 0.25], ["Li", "4c", 0, 0.8212, 0.25], ["Eu", "8f", 0, 0.3663, 0.0563], ["O", "4a", 0, 0, 0], ["O", "4c", 0, 0.3935, 0.25], ["O", "8f", 0, 0.2443, 0.5971]], "relaxed_in": "r²SCAN", "starting_structure": "a guess, made by putting other elements into another crystal's structure, and relaxing or resizing it with learned potentials"}, "ground_state": {"method": "r²SCAN", "program": "dft", "energy_above_hull_meV_per_atom": 0}, "notes_on_the_results": {"notes": ["By their coarse meshes of k-points, the list's energies can be several meV off.", "Its Eu has a moment of about 6 μB, which marks it as trivalent, or nearly so. The real trivalent ion has no moment in its ground state, since its orbital moment, which is left out here, cancels its spin. r²SCAN also puts its one empty majority-spin 4f level at or just above the Fermi level, which closes any real gap or makes it far too narrow.", "The pairs that O bridges at over 140° are Eu–O–Eu at 4.57 Å (164°) and 5.01 Å (180°).", "This is the lowest state found from 14 collinear starts. The list's distances and energies, per Eu, are from rougher runs with fewer k-points, on the structure relaxed from parallel spins. With the full k-points, and relaxed only where that promised a gain, the best other state lies 4.1 meV per Eu higher. The list leaves out further states, from +8.7 up.", "It is a half-metal, with its gap in the minority spin. r²SCAN puts europium's filled 4f states too high, which often closes a gap, and then makes its magnetic order and spin polarisation unreliable. In that functional the crystal's electrons nearly fill whole bands, so the real one may well be a semiconductor."]}}